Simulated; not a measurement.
{"formula": "Mo2Be3B2", "space_group": "C2/m", "property": "Bader charges", "method": {"name": "r²SCAN, with Bader's analysis of the density", "program": "our DFT code", "known_error": "In our tests on over 100 crystals, our DFT code's and VASP's mean charges of an element differed by 0.01 e in the median, and by about 0.3 e at most, in perchlorates, where our DFT code's match a calculation with all the electrons."}, "notes": ["Sites are numbered by element in the order of the structure's list, and are given only where an element's atoms differ by 0.05 e or more.", "A Bader charge is not an oxidation state: in a salt it's usually smaller, and in an alloy it also counts how the atoms share the space.", "Our own script averages the atoms' charges, and gives any maximum of the density on a bond between two like atoms of a non-metal or metalloid to those atoms.", "Electrons between the atoms, as in an electride, count as an atom's unless the density has a maximum there."], "structure": {"cell": {"a": 8.091, "b": 3.136, "c": 5.257, "beta": 101.53}, "sites": [["Mo", "4i", 0.3746, 0, 0.6675], ["Be", "2a", 0, 0, 0], ["Be", "4i", 0.3151, 0, 0.1438], ["B", "4i", 0.0838, 0, 0.6396]], "relaxed_in": "r²SCAN", "starting_structure": "a calculated one from the Alexandria database"}, "values": {"mean_charges_e": {"Mo": -0.27, "Be": 1.34, "B": -1.74}, "charges_of_unlike_sites_e": {"Be1": 1.39, "Be2": 1.32}, "mean_basin_volumes_Å3": {"Mo": 16.5, "Be": 2.9, "B": 11.8}}, "ground_state": {"method": "r²SCAN", "program": "our DFT code", "energy_above_hull_meV_per_atom": 8, "magnetic_order": "none"}, "run_times": {"this_property": ["Our DFT code, r²SCAN single point with Bader charges (7 atoms, 1,512 k-points): 24 s on 16 vCPUs (Intel Xeon)."]}}